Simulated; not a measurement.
{"formula": "SrGaGeH", "space_group": "P3m1", "property": "dielectric response", "method": {"name": "r²SCAN perturbation theory, at 0 K", "program": "dft", "known_error": "In our tests against measurements, in r²SCAN, electronic permittivities of main-group and closed-shell compounds were typically 4% too high (65 crystals), and static ones under 20 were 4% off (85, mostly measured at room temperature)."}, "notes": ["In our tests on crystals that have gaps under 1.5 eV and no Pb or Bi, the electronic permittivity was up to 40% off.", "The indices and the reflectance, at normal incidence, hold well below the gap and above the vibrations, and the polarisability is by Clausius and Mossotti's relation. A single permittivity is a mean over directions, and the single index and the reflectance follow from the mean electronic permittivity. The principal indices are listed lowest first, and the birefringence is their spread.", "Tensors have x along a and y in the plane of a and b, and a Born tensor is that of the atom at its site's listed position, with a row for each direction of the field.", "The listed frequencies are harmonic, at Γ and transverse, with each degenerate set given once. Stability away from Γ wasn't calculated.", "The static permittivity is for a cell that keeps its shape, so it leaves out any part from a piezoelectric strain."], "caution": "Some of these results are doubtful; see the notes after them.", "values": {"static_permittivity": 19.4, "electronic_permittivity": 13.4, "ionic_permittivity": 5.97, "refractive_index": 3.66, "principal_refractive_indices": [3.161, 3.888, 3.888], "birefringence": 0.727, "reflectance_below_the_gap": 0.326, "electronic_polarisability_Å3_per_formula_unit": 14.7, "static_permittivity_tensor": [[19.8, 0, 0], [0, 19.8, 0], [0, 0, 18.5]], "electronic_permittivity_tensor": [[15.1, 0, 0], [0, 15.1, 0], [0, 0, 9.99]], "born_charges_e": [{"site": "Sr", "mean": 2.32, "tensor": [[2.12, 0, 0], [0, 2.12, 0], [0, 0, 2.74]]}, {"site": "Ga", "mean": 1.46, "tensor": [[1.67, 0, 0], [0, 1.67, 0], [0, 0, 1.02]]}, {"site": "Ge", "mean": -2.21, "tensor": [[-2.4, 0, 0], [0, -2.4, 0], [0, 0, -1.85]]}, {"site": "H", "mean": -1.57, "tensor": [[-1.39, 0, 0], [0, -1.39, 0], [0, 0, -1.91]]}], "infrared_active_frequencies_cm-1": [116, 125, 163, 250, 843, 1199], "permittivity_that_each_adds": [1.1, 2.26, 0.02, 0.88, 1.16, 0.54], "other_optical_frequencies_cm-1": [], "highest_polar_longitudinal_frequency_cm-1": 1292}, "structure": {"cell": {"a": 4.212, "c": 4.993}, "sites": [["Sr", "1a", 0, 0, 0], ["Ga", "1b", "1/3", "2/3", 0.4447], ["Ge", "1c", "2/3", "1/3", 0.562], ["H", "1b", "1/3", "2/3", 0.0981]], "relaxed_in": "r²SCAN", "starting_structure": "a calculated one from the Materials Project"}, "ground_state": {"method": "r²SCAN", "program": "dft", "energy_above_hull_meV_per_atom": 0, "magnetic_order": "none"}, "notes_on_the_results": {"notes": ["The k-mesh may be coarse for the vibrations. It wasn't refined further, since a small error in their forces would change the static permittivity by under 4%.", "The least direct gap is only 0.97 eV in r²SCAN, whose gaps are usually too narrow, so the electronic permittivity and the figures that grow with it may be too large. In our tests r²SCAN's ε∞ was 7% above measurement in GaAs, but 29% in Cu₂O, whose band edge has d states.", "Of the 5.97 that the ions add to the mean permittivity, 2.26 comes from the vibration at 125 cm⁻¹ (kinetic energy 58% Sr and 36% Ge), 1.16 from that at 843 cm⁻¹ (99% H) and 1.10 from that at 116 cm⁻¹ (62% Sr, 20% Ge and 19% Ga). The polar vibrations' mean frequency, weighted by what each adds and taken over inverse squares, is 156 cm⁻¹.", "The lowest optical vibration's kinetic energy is 62% Sr, 20% Ge and 19% Ga, and the highest one's 99% H.", "The remaining notes are on the crystal's structure and ground state.", "At its size, the gap in r²SCAN is typically 20 to 40% too narrow, by our tests, and can be under half the real one."]}, "run_times": {"this_property": ["r²SCAN DFPT Γ-point phonons, permittivity and Born charges with their ground state (4 atoms, 448 k-points, 1,089-point k-mesh for the density and further k-points of its own for the field's response): 49 s on 16 vCPUs (AMD EPYC)."]}}